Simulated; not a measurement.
{"formula": "ScMnCoSi2", "space_group": "I-4m2", "property": "electric field gradients and quadrupole couplings", "method": {"name": "r²SCAN", "program": "dft", "known_error": "In our tests on 74 crystals, none a known magnet or with a U, 83 quadrupole couplings lay typically 10% from the measured ones, but small ones can be far off, and in four salts with nearly degenerate d orbitals Fe's Mössbauer splittings were mostly 1.6 to 3 times too large."}, "notes": ["The gradients are for atoms at rest. Vzz is the tensor's principal value of largest size. A coupling is the size of eQVzz/h, for the isotope's tabulated quadrupole moment Q (Stone, IAEA, INDC(NDS)-0833, 2021).", "The gradients are those of the magnetic state, whose order, uneven filling of the orbitals or slight distortion can give a site a gradient or an asymmetry that the structure's symmetry forbids. Where it makes a site's atoms differ, the largest is given. An NQR line leaves out the hyperfine field of that order, which would split it.", "The remaining notes are on the crystal's structure and ground state.", "r²SCAN puts the magnetic metals Cr, Fe and Co too low in energy beside many of their compounds, so one that has been made can seem unstable, most of all where that element is among its competing phases.", "r²SCAN can give a metal moments that are too large, or that the real one lacks, and can choose the wrong order."], "caution": "Some of these results are doubtful; see the notes after them.", "values": {"sites": {"Sc": {"Vzz_1e21_V_per_m2": -0.31, "asymmetry": 0.0, "Vzz_axis": "along c", "isotope": "45Sc", "quadrupole_coupling_size_MHz": 1.66, "highest_NQR_line_MHz": 0.356}, "Mn": {"Vzz_1e21_V_per_m2": 1.54, "asymmetry": 0.0, "isotope": "55Mn", "quadrupole_coupling_size_MHz": 12.3, "highest_NQR_line_MHz": 3.68}, "Co": {"Vzz_1e21_V_per_m2": 4.11, "asymmetry": 0.0, "isotope": "59Co", "quadrupole_coupling_size_MHz": 41.7, "highest_NQR_line_MHz": 8.95}, "Si": {"Vzz_1e21_V_per_m2": -1.06, "asymmetry": 0.24}}}, "structure": {"cell": {"a": 3.745, "c": 10.166}, "sites": [["Sc", "2a", 0, 0, 0], ["Mn", "2c", 0, 0.5, 0.25], ["Co", "2d", 0, 0.5, 0.75], ["Si", "4e", 0, 0, 0.3862]], "relaxed_in": "r²SCAN", "starting_structure": "a calculated one from the Open Quantum Materials Database"}, "ground_state": {"method": "r²SCAN", "program": "dft", "energy_above_hull_meV_per_atom": 26, "magnetic_order": "ferromagnetic"}, "notes_on_the_results": {"notes": ["At Mn, Co and Si, a coarser mesh of k-points may change the gradient by up to a quarter, or by 0.04 × 10²¹ V/m² where it is small."]}, "run_times": {"this_property": ["r²SCAN single point with electric field gradients, 2 runs (5 atoms, spin-polarised): 42 s (3,087 k-points) and 70 s (6,561 k-points) on 16 vCPUs (AMD EPYC)."]}}